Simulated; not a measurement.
{"material": "Fddd TiSi₂(111) on Pm-3m LaPb₃(100)", "family": "joints between two conductors", "design": {"substrate": "LaPb3", "film": "TiSi2", "fit": 1}, "method": "One abrupt interface between two stoichiometric slabs in vacuum, at 0 K, with the film strained to the substrate. Indices are on the axes of each space group's standard setting. Each crystal was relaxed beforehand in r²SCAN+rVV10 in VASP. The learned potential PET-MAD ranked its faces and endings, and with D3 chose the arrangement, and but for magnetic metals and some other magnets set the film's thinning and inner displacements and each slab's far face, which DFT holds as they are. r²SCAN+rVV10 in our DFT code (PAW, 480 eV, dipole correction) relaxed up to 6 Å on each side of the interface, and the same atoms of each slab alone, for up to three pairs of endings. The values are those of the pair with the highest work of separation less the cost of its two cuts, which is the potential's less what the bare slabs gain in DFT.", "check_against_measurements": {"summary": "The works were compared with published values for 30 pairs. The 6 pairs of solid elements, whose values rest on estimated surface energies, were 0.27 J/m² off (root mean square), but the 24 of a metal on a carbide, nitride or boride, mostly measured as liquid drops and then raised by 28% (the median by which the solid metals' calculated surface energies exceed their liquids' measured surface tensions), were 1.3 J/m² too high on average, and their differences hardly beat predicting none (1.15 against 1.26 J/m²). The work functions of 41 faces, nearly all of elements, were 0.31 eV off, and 0.11 eV too low on average. Works between other compounds, and the distance, are unchecked. About a fifth of the library was added after this comparison: most of its magnets, ordered alloys and semimetals, every crystal of over 24 atoms, and those with Pr, Nd or a noble gas.", "properties": {"work of separation": {"bar": "missed, with an error in a change of 1.18 J/m², against a bar of 0.45 and 1.44 for predicting no change", "least_change_taken_as_resolved": "1.45 J/m²"}, "contact potential": {"bar": "missed, with an error in a change of 0.41 eV, against a bar of 0.30 and 0.82 for predicting no change", "least_change_taken_as_resolved": "0.45 eV"}}}, "warnings": ["Nothing tests how far the two crystals would react in time, or whether this interface could be grown. Other faces, endings or oxygen contents can give very different values."], "caution": "Some of these results are doubtful; see the notes after them.", "substrate": {"formula": "LaPb3", "space_group": "Pm-3m", "lattice_lengths_A": [4.921, 4.921, 4.921], "face": "(100)", "cells_in_the_ending": 1, "outer_planes_before_relaxing": "LaPb, Pb₂ at 2.5 Å", "on_the_relaxed_bare_face": "each element's outermost atom lies at a depth of 0.0 Å for Pb and 0.3 Å for La", "bare_work_function_eV": 3.39}, "film": {"formula": "TiSi2", "space_group": "Fddd", "lattice_lengths_A": [4.777, 8.226, 8.508], "face": "(111)", "cells_in_the_ending": 1, "outer_planes_before_relaxing": "Si, Si at 0.9 Å, Ti at 1.3 Å, Ti at 2.2 Å (the cut goes through a plane of Si₂, and leaves it partly filled, with Si)", "on_the_relaxed_bare_face": "each element's outermost atom lies at a depth of 0.0 Å for Si and 0.9 Å for Ti", "note": "The lattice lengths are the unstrained crystal's, and the bare levels the strained film's.", "bare_work_function_eV": 4.59}, "fit": "4 cells of TiSi₂(111) on 4 of LaPb₃(100), with [1-10] along [010], in 96.9 Å² and 144 atoms; the film is strained by +4.1% and +3.4% in the plane and −1.5% along its normal", "values": {"work_of_separation_J_per_m2": 1.71, "shortest_distance_across_A": 2.67, "contact_potential_eV": 1.2}, "standard_errors": {}, "definitions": {"work_of_separation_J_per_m2": "The energy to part the interface into two relaxed slabs, with the film still strained.", "shortest_distance_across_A": "The shortest distance between an atom of the substrate and one of the film.", "contact_potential_eV": "The film's work function less the substrate's, on the bare faces that join."}, "search": ["the learned potential PET-MAD, with D3's dispersion, relaxed 32 placings of 2 pairs of endings, and has a work of separation of 1.85 J/m² for this one", "LaPb₃ ends, before relaxing and in one cell of its face, in LaPb, Pb₂ at 2.5 Å", "TiSi₂ ends, before relaxing and in one cell of its face, in Si, Si at 0.9 Å, Ti at 1.3 Å, Ti at 2.2 Å (the cut goes through a plane of Si₂, and leaves it partly filled, with Si)"], "other_endings": ["in the same DFT with LaPb₃ ending in Pb₂, LaPb at 2.5 Å, which ranks 0.59 J/m² behind: contact potential +0.44 eV and work of separation 1.11 J/m², with a bare work function of 4.16 eV for LaPb₃ and Si–Pb nearest across (its joined cell's furthest atom, of Si, moved 1.40 Å; less sure, for a rearranged joined cell and a rearranged bare slab)"], "bonding": "shortest distance across 2.67 Å (Si–Pb, the film's atom first); contacts within 1.17 times their covalent radii and 0.7 Å of both atoms' shortest: Si–Pb 5.2 per nm² at 2.67–3.00 Å, Si–La 14.5 per nm² at 3.02–3.49 Å, Ti–Pb 4.1 per nm² at 3.13–3.35 Å, Ti–La 4.1 per nm² at 3.46–3.71 Å", "structure": {"cell_A": [[4.921, 0.0, 0.0], [0.0, 19.684, 0.0], [0.0, 0.0, 43.2]], "symbols": "Pb Pb La Pb Pb Pb La Pb Pb Pb La Pb Pb Pb La Pb Pb Pb La Pb Pb Pb La Pb Pb Pb La Pb Pb Pb La Pb Pb Pb La Pb Pb Pb La Pb Pb Pb La Pb Pb Pb La Pb Si Si Ti Ti Si Si Si Si Ti Ti Si Si Si Si Ti Ti Si Si Si Si Ti Ti Si Si Si Si Ti Ti Si Si Si Si Ti Ti Si Si Si Si Ti Ti Si Si Si Si Ti Ti Si Si Si Si Ti Ti Si Si Si Si Ti Ti Si Si Si Si Ti Ti Si Si Si Si Ti Ti Si Si Si Si Ti Ti Si Si Si Si Ti Ti Si Si Si Si Ti Ti Si Si Si Si Ti Ti Si Si", "substrate_atoms": 48, "positions_from_the_learned_potential_A": [[0.0, 2.46, 7.53], [2.45, 19.68, 7.53], [4.91, 19.68, 10.29], [2.46, 2.45, 9.79], [0.0, 2.46, 12.62], [2.46, 0.0, 12.62], [0.0, 0.0, 15.09], [2.46, 2.46, 15.09], [4.9, 2.42, 17.62], [2.35, 0.05, 17.53], [4.61, 19.56, 20.01], [2.17, 1.91, 20.77], [0.0, 7.38, 7.53], [2.45, 4.91, 7.53], [4.91, 4.92, 10.29], [2.46, 7.38, 9.79], [0.0, 7.38, 12.62], [2.46, 4.92, 12.62], [0.0, 4.92, 15.09], [2.46, 7.38, 15.09], [0.16, 7.44, 17.54], [2.57, 4.8, 17.47], [0.31, 4.96, 19.9], [2.77, 7.41, 19.85], [0.0, 12.3, 7.53], [2.45, 9.83, 7.53], [4.91, 9.84, 10.29], [2.46, 12.3, 9.79], [0.0, 12.3, 12.62], [2.46, 9.84, 12.62], [0.0, 9.84, 15.09], [2.46, 12.3, 15.09], [4.92, 12.32, 17.62], [2.6, 9.85, 17.62], [0.38, 9.89, 20.34], [2.46, 12.4, 19.84], [0.0, 17.22, 7.53], [2.45, 14.76, 7.53], [4.91, 14.76, 10.29], [2.46, 17.22, 9.79], [0.0, 17.22, 12.62], [2.46, 14.76, 12.62], [0.0, 14.76, 15.09], [2.46, 17.22, 15.09], [4.75, 17.18, 17.46], [2.36, 14.77, 17.59], [4.6, 14.91, 20.42], [2.02, 17.22, 19.82], [0.73, 4.88, 35.67], [3.31, 1.93, 35.09], [4.45, 19.23, 34.81], [0.77, 2.41, 33.97], [2.07, 0.1, 33.36], [3.28, 3.05, 32.66], [4.39, 0.72, 32.41], [0.68, 3.58, 31.42], [1.98, 1.34, 31.14], [4.45, 18.99, 30.2], [4.46, 1.93, 29.92], [2.02, 19.65, 28.99], [1.91, 2.54, 28.73], [4.38, 0.57, 27.79], [4.4, 3.2, 27.52], [1.96, 1.18, 26.54], [1.99, 3.79, 26.27], [4.48, 1.78, 25.31], [0.65, 19.11, 25.13], [1.92, 2.43, 24.11], [3.17, 0.06, 23.79], [4.4, 2.95, 22.9], [0.67, 0.63, 22.87], [2.73, 4.45, 21.52], [1.96, 19.64, 35.67], [4.54, 16.7, 35.09], [0.76, 14.31, 34.81], [2.0, 17.17, 33.97], [3.3, 14.86, 33.36], [4.51, 17.81, 32.66], [0.7, 15.48, 32.41], [1.91, 18.34, 31.42], [3.21, 16.11, 31.14], [0.76, 14.07, 30.2], [0.77, 16.69, 29.92], [3.25, 14.72, 28.99], [3.14, 17.31, 28.73], [0.69, 15.33, 27.79], [0.71, 17.96, 27.52], [3.2, 15.92, 26.58], [3.26, 18.6, 26.32], [0.81, 16.55, 25.34], [1.88, 14.23, 25.08], [3.11, 17.16, 24.4], [4.44, 14.87, 23.79], [0.88, 17.74, 22.95], [1.99, 15.4, 22.6], [3.45, 17.42, 22.12], [3.19, 14.72, 35.67], [0.85, 11.78, 35.09], [1.99, 9.39, 34.81], [3.23, 12.25, 33.97], [4.53, 9.94, 33.36], [0.82, 12.89, 32.66], [1.93, 10.56, 32.41], [3.14, 13.42, 31.42], [4.44, 11.18, 31.14], [1.99, 9.15, 30.2], [2.0, 11.77, 29.92], [4.48, 9.8, 28.99], [4.37, 12.38, 28.73], [1.92, 10.41, 27.79], [1.94, 13.04, 27.52], [4.4, 11.01, 26.56], [4.48, 13.69, 26.34], [2.0, 11.65, 25.31], [3.09, 9.33, 25.06], [4.34, 12.32, 24.4], [0.66, 9.99, 23.79], [1.95, 12.86, 22.88], [2.98, 10.46, 22.49], [4.45, 12.34, 22.09], [4.42, 9.8, 35.67], [2.08, 6.86, 35.09], [3.22, 4.47, 34.81], [4.46, 7.33, 33.97], [0.84, 5.02, 33.36], [2.05, 7.97, 32.66], [3.16, 5.64, 32.41], [4.37, 8.5, 31.42], [0.75, 6.26, 31.14], [3.22, 4.23, 30.2], [3.23, 6.85, 29.92], [0.79, 4.88, 28.99], [0.68, 7.46, 28.73], [3.15, 5.49, 27.79], [3.17, 8.12, 27.52], [0.72, 6.08, 26.54], [0.76, 8.77, 26.35], [3.24, 6.75, 25.33], [4.27, 4.33, 25.11], [0.67, 7.44, 24.38], [1.85, 5.08, 23.84], [3.17, 7.98, 22.9], [4.3, 5.57, 22.9], [0.74, 7.42, 22.06]], "relaxed_positions_A": [[0.0, 2.46, 7.53], [2.45, 19.68, 7.53], [4.91, 19.68, 10.29], [2.46, 2.45, 9.79], [0.0, 2.46, 12.62], [2.46, 0.0, 12.62], [0.0, 0.0, 15.09], [2.46, 2.46, 15.09], [4.91, 2.4, 17.61], [2.37, 0.02, 17.55], [4.65, 19.5, 20.04], [2.23, 1.94, 20.76], [0.0, 7.38, 7.53], [2.45, 4.91, 7.53], [4.91, 4.92, 10.29], [2.46, 7.38, 9.79], [0.0, 7.38, 12.62], [2.46, 4.92, 12.62], [0.0, 4.92, 15.09], [2.46, 7.38, 15.09], [0.14, 7.41, 17.54], [2.52, 4.73, 17.51], [0.19, 4.94, 19.9], [2.67, 7.36, 19.84], [0.0, 12.3, 7.53], [2.45, 9.83, 7.53], [4.91, 9.84, 10.29], [2.46, 12.3, 9.79], [0.0, 12.3, 12.62], [2.46, 9.84, 12.62], [0.0, 9.84, 15.09], [2.46, 12.3, 15.09], [4.92, 12.3, 17.63], [2.57, 9.79, 17.6], [0.3, 9.83, 20.3], [2.49, 12.31, 19.9], [0.0, 17.22, 7.53], [2.45, 14.76, 7.53], [4.91, 14.76, 10.29], [2.46, 17.22, 9.79], [0.0, 17.22, 12.62], [2.46, 14.76, 12.62], [0.0, 14.76, 15.09], [2.46, 17.22, 15.09], [4.77, 17.17, 17.49], [2.39, 14.71, 17.59], [4.67, 14.85, 20.37], [2.11, 17.15, 19.88], [0.74, 4.88, 35.74], [3.32, 1.94, 35.16], [4.46, 19.24, 34.88], [0.78, 2.42, 34.04], [2.08, 0.11, 33.43], [3.29, 3.05, 32.72], [4.4, 0.72, 32.48], [0.68, 3.58, 31.49], [1.99, 1.35, 31.21], [4.46, 19.0, 30.27], [4.47, 1.93, 29.99], [2.03, 19.65, 29.06], [1.91, 2.55, 28.8], [4.39, 0.57, 27.86], [4.41, 3.2, 27.58], [1.98, 1.21, 26.6], [1.97, 3.81, 26.32], [4.5, 1.8, 25.38], [0.68, 19.16, 25.17], [1.93, 2.47, 24.11], [3.2, 0.11, 23.84], [4.4, 2.98, 22.96], [0.71, 0.67, 22.88], [2.64, 4.45, 21.59], [1.97, 19.64, 35.74], [4.55, 16.7, 35.16], [0.77, 14.32, 34.88], [2.01, 17.18, 34.04], [3.31, 14.87, 33.43], [4.52, 17.82, 32.72], [0.7, 15.48, 32.48], [1.92, 18.35, 31.49], [3.22, 16.11, 31.21], [0.76, 14.08, 30.27], [0.78, 16.7, 29.99], [3.26, 14.73, 29.06], [3.14, 17.31, 28.8], [0.7, 15.34, 27.86], [0.72, 17.97, 27.58], [3.2, 15.95, 26.64], [3.26, 18.62, 26.37], [0.82, 16.57, 25.38], [1.9, 14.26, 25.13], [3.1, 17.19, 24.46], [4.44, 14.93, 23.83], [0.96, 17.8, 22.97], [2.02, 15.41, 22.55], [3.55, 17.39, 22.19], [3.2, 14.72, 35.74], [0.86, 11.78, 35.16], [2.0, 9.4, 34.88], [3.24, 12.26, 34.04], [4.54, 9.95, 33.43], [0.83, 12.9, 32.72], [1.94, 10.56, 32.48], [3.15, 13.43, 31.49], [4.45, 11.19, 31.21], [2.0, 9.15, 30.27], [2.01, 11.78, 29.99], [4.49, 9.81, 29.06], [4.38, 12.39, 28.8], [1.93, 10.41, 27.86], [1.95, 13.04, 27.58], [4.4, 11.04, 26.61], [4.47, 13.7, 26.39], [2.0, 11.67, 25.37], [3.09, 9.36, 25.11], [4.32, 12.35, 24.43], [0.64, 10.02, 23.84], [1.96, 12.88, 22.94], [2.94, 10.45, 22.48], [4.48, 12.34, 22.13], [4.43, 9.8, 35.74], [2.09, 6.86, 35.16], [3.23, 4.47, 34.88], [4.47, 7.34, 34.04], [0.85, 5.03, 33.43], [2.06, 7.97, 32.72], [3.17, 5.64, 32.48], [4.38, 8.5, 31.49], [0.76, 6.27, 31.21], [3.23, 4.23, 30.27], [3.24, 6.86, 29.99], [0.8, 4.89, 29.06], [0.68, 7.47, 28.8], [3.16, 5.49, 27.86], [3.18, 8.12, 27.58], [0.72, 6.1, 26.6], [0.74, 8.79, 26.43], [3.22, 6.77, 25.39], [4.26, 4.38, 25.18], [0.66, 7.48, 24.43], [1.82, 5.14, 23.89], [3.15, 8.0, 22.94], [4.25, 5.58, 22.94], [0.72, 7.4, 22.12]], "largest_force_eV_per_A": 0.05}, "notes_on_the_results": {"warnings": ["The joined cell has rearranged, moving an atom of Si in TiSi₂ by 1.3 Å, and another search could end elsewhere.", "Alone, the slab of TiSi₂ has rearranged, moving an atom of Si by 1.2 Å, much as in the joined cell. Its bare levels are that slab's, and the work is measured against it."]}, "run_times": ["structure search with the learned potential PET-MAD and D3 (144 atoms): 317 s on 16 vCPUs (AMD EPYC).", "r²SCAN+rVV10 relaxation of a slab in our DFT code, 5 runs (48 to 144 atoms): 80 to 895 s each on 16 vCPUs (AMD EPYC, Intel Xeon).", "r²SCAN+rVV10 single point of a slab in our DFT code, 5 runs (48 to 144 atoms): 91 to 302 s each on 16 vCPUs (AMD EPYC)."]}